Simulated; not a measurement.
{"material": "amorphous Si₅₈Zn₂₇La₁₅ oxide", "family": "silicate glasses and oxynitrides", "design": {"base": "Si", "second": "La", "second_percent": 15, "third": "Zn", "third_percent": 27, "fourth": null, "fourth_percent": 0, "nitrogen": 0}, "nominal_atomic_percent": {"La": 5.65, "O": 62.34, "Si": 21.85, "Zn": 10.17}, "method": "One cell of this glass, which learned potentials quenched from the melt and DFT then relaxed. One cell's values scatter about the glass's. Springs kept the hot anions from pairing. So fast a quench leaves more disorder than a real glass has, and the composition may really crystallise or unmix. VASP then calculated the cells in r²SCAN+rVV10 at one k-point, without spin. A cell counts as relaxed if no force is over 0.15 eV/Å. A learned potential proposes how the ions follow a strain or a field, and directions in which it slides are pinned. That can leave one cell's modulus a fifth too high. The moduli are Voigt's averages, an upper bound. Neighbours are counted within 1.32 times the cation's usual distance to its three nearest anions, and their means are over the cations. The mean bond length averages each kind of bond's median. The formation energy is from the elements' crystals and molecules, whose runs had their own cutoff and k-meshes, with no correction. ε∞ and the Born charges are plain r²SCAN's. The spectrum is VASP's r²SCAN+U, with a U of 3 eV on La's 4f shell, in Dudarev's form. It is of independent electrons on a 2×2×2 mesh, with the empty bands raised by HSE06's shift from r²SCAN+U's levels. Tauc's line is fitted where α is 30,000 to 200,000 per cm, and no gap is given where it ends well below the cells' lowest transitions. The index is at 633 nm, from ε∞ in a finite field, with that spectrum's dispersion.", "check_against_measurements": {"summary": "Against measurements on dense films and bulk glasses of oxides and oxynitrides, this method's mean error, and its root-mean-square error in a change, were: density 1% low and 5% (45 cases); Young's modulus 18% low and 21% (29 cases); index 1% high and 3% (34 cases); dielectric constant κ 3% low and 37% (76 cases); Tauc gap 13% low and 23% (31 cases, and 1 with no value). Over amorphous materials of all sorts, they were 1% high and 2% for 50 bond lengths, and 1% high and 13% for 53 coordination numbers. No formation energy or thermal conductivity was compared. Those cases had no U on La, so the Tauc gap and the index with it haven't been compared with measurements.", "properties": {"density": {"bar": "met", "least_change_taken_as_resolved": "12%"}, "Young's modulus": {"bar": "missed, with an error in a change of 21% (23% among films), against a bar of 11% and 64% for predicting no change", "least_change_taken_as_resolved": "26%"}, "refractive index": {"bar": "missed, with an error in a change of 4.1% among films, against a bar of 3.5% and 19% for predicting no change", "least_change_taken_as_resolved": "7%"}, "dielectric constant κ": {"bar": "missed, with an error in a change of 37% (45% among films), against a bar of 15% and 90% for predicting no change", "least_change_taken_as_resolved": "45%"}, "Tauc gap": {"bar": "missed, with an error in a change of 23%, against a bar of 9% and 39% for predicting no change", "least_change_taken_as_resolved": "26%"}, "mean bond length": {"bar": "missed, with an error in a change of 2.7% among films, against a bar of 2% and 22% for predicting no change", "least_change_taken_as_resolved": "4%"}, "mean coordination number": {"bar": "missed, with an error in a change of 13% (15% among films), against a bar of 10% and 69% for predicting no change", "least_change_taken_as_resolved": "17%"}}}, "atoms_in_the_cell": {"La": 6, "O": 63, "Si": 22, "Zn": 10}, "density_g_per_cm3": 3.829, "youngs_modulus_gpa": 80.918, "mean_coordination": 4.553, "mean_bond_length_angstrom": 1.938, "formation_energy_ev_per_atom": -2.845, "static_dielectric_constant": 8.123, "refractive_index": 1.694, "tauc_gap_ev": 5.25, "bulk_modulus_gpa": 55.991, "shear_modulus_gpa": 32.132, "electronic_dielectric_constant": 2.82, "hse06_gap_between_levels_at_gamma_ev": 5.117, "failures": [], "structure_from_the_learned_potential": {"cubic_cell_side_angstrom": 11.157, "positions_angstrom": {"La": [[9.361, 0.909, 0.314], [7.116, 9.128, 0.882], [1.399, 10.441, 3.077], [2.052, 8.689, 7.677], [4.122, 4.26, 1.559], [4.016, 7.064, 10.231]], "O": [[5.995, 4.141, 6.068], [4.684, 6.451, 3.178], [8.246, 1.95, 2.53], [1.395, 1.5, 4.524], [6.977, 4.412, 9.092], [3.697, 5.348, 5.656], [8.841, 9.251, 5.179], [1.84, 6.768, 9.243], [1.864, 7.121, 6.131], [7.997, 0.518, 4.654], [10.947, 5.816, 10.677], [6.533, 7.036, 9.754], [8.141, 9.479, 9.712], [9.519, 6.739, 4.49], [4.18, 3.284, 4.136], [10.54, 0.051, 5.225], [8.679, 4.405, 3.469], [3.07, 6.568, 1.216], [10.626, 8.0, 6.406], [4.804, 1.969, 1.516], [8.357, 5.515, 10.99], [3.621, 0.029, 4.198], [3.151, 4.075, 10.655], [3.143, 10.535, 1.315], [4.925, 0.535, 6.535], [7.282, 6.56, 3.181], [10.373, 8.262, 8.833], [10.828, 5.883, 7.977], [1.193, 4.538, 5.416], [2.981, 8.566, 3.129], [1.101, 4.155, 9.006], [5.674, 5.36, 0.191], [3.579, 2.939, 6.641], [10.376, 3.205, 1.759], [10.141, 2.528, 4.366], [10.48, 10.314, 10.596], [8.393, 6.82, 7.53], [4.539, 0.429, 10.495], [5.847, 7.442, 5.375], [4.007, 9.265, 5.911], [6.156, 2.625, 10.687], [4.376, 7.608, 7.797], [6.081, 0.247, 3.015], [9.432, 7.938, 0.102], [9.066, 3.793, 6.905], [6.38, 1.888, 8.209], [8.548, 10.565, 2.206], [0.296, 0.937, 1.779], [5.975, 8.719, 2.975], [1.916, 3.195, 2.223], [2.925, 9.46, 9.849], [8.634, 0.183, 7.072], [6.916, 0.344, 0.401], [0.002, 8.794, 3.854], [0.953, 2.536, 11.001], [0.057, 2.116, 6.76], [2.351, 11.052, 6.641], [8.609, 2.226, 9.523], [9.688, 6.23, 1.936], [2.656, 2.016, 8.967], [6.352, 9.279, 7.208], [4.963, 9.071, 0.169], [2.185, 6.063, 3.643]], "Si": [[6.878, 5.567, 10.317], [8.991, 10.809, 5.57], [7.081, 2.761, 9.371], [4.471, 3.925, 5.689], [10.1, 8.223, 4.867], [9.655, 6.333, 0.33], [0.674, 5.689, 9.3], [7.662, 0.451, 3.066], [0.715, 2.468, 1.456], [2.206, 5.847, 5.28], [3.78, 10.197, 11.007], [9.666, 9.07, 10.057], [3.742, 10.884, 5.809], [3.158, 7.031, 2.753], [5.592, 1.275, 0.278], [8.792, 5.997, 3.263], [9.937, 7.217, 7.637], [5.942, 7.312, 3.753], [9.37, 3.024, 3.044], [11.125, 1.564, 5.219], [2.053, 3.17, 9.936], [5.17, 8.323, 6.592]], "Zn": [[4.733, 1.545, 3.451], [10.832, 4.279, 6.541], [6.657, 0.084, 7.259], [7.303, 8.21, 8.462], [4.451, 9.902, 2.785], [9.218, 2.032, 7.611], [7.489, 4.836, 6.98], [4.46, 1.912, 8.051], [2.103, 3.261, 4.148], [1.973, 1.779, 7.155]]}}, "structure_relaxed_by_dft": {"cubic_cell_side_angstrom": 11.052, "positions_angstrom": {"La": [[9.245, 0.824, 0.238], [7.06, 8.93, 0.91], [1.293, 10.306, 2.965], [1.989, 8.643, 7.602], [4.06, 4.197, 1.527], [4.012, 6.982, 10.102]], "O": [[5.961, 4.148, 6.003], [4.665, 6.393, 3.15], [8.112, 1.903, 2.441], [1.39, 1.497, 4.47], [6.951, 4.45, 9.031], [3.653, 5.344, 5.639], [8.686, 9.125, 5.082], [1.858, 6.667, 9.134], [1.79, 7.102, 6.029], [7.871, 0.521, 4.606], [10.914, 5.659, 10.603], [6.657, 7.084, 9.86], [8.247, 9.521, 9.755], [9.414, 6.583, 4.572], [4.119, 3.277, 4.111], [10.416, 0.019, 5.091], [8.448, 4.346, 3.406], [3.044, 6.487, 1.166], [10.508, 8.032, 6.383], [4.716, 1.93, 1.485], [8.321, 5.353, 0.002], [3.533, 0.005, 4.125], [3.12, 3.956, 10.502], [3.044, 10.49, 1.232], [4.839, 0.546, 6.45], [7.292, 6.63, 3.057], [10.379, 8.203, 8.809], [10.717, 5.841, 7.901], [1.161, 4.5, 5.371], [2.922, 8.49, 3.057], [1.09, 4.056, 8.834], [5.617, 5.325, 0.197], [3.55, 2.946, 6.639], [10.197, 3.256, 1.683], [10.01, 2.513, 4.268], [10.603, 10.121, 10.719], [8.304, 6.834, 7.526], [4.508, 0.447, 10.31], [5.9, 7.352, 5.346], [4.015, 9.14, 5.853], [6.152, 2.621, 10.612], [4.438, 7.476, 7.751], [5.965, 0.236, 2.98], [9.395, 7.762, 0.145], [8.941, 3.798, 6.816], [6.309, 1.927, 8.117], [8.456, 10.402, 2.201], [0.186, 0.985, 1.806], [5.888, 8.688, 2.978], [1.839, 3.221, 2.16], [2.897, 9.362, 9.695], [8.566, 0.155, 7.002], [6.834, 0.297, 0.41], [10.989, 8.632, 3.75], [0.865, 2.479, 10.854], [0.013, 2.073, 6.663], [2.288, 10.895, 6.549], [8.559, 2.23, 9.406], [9.762, 6.115, 2.024], [2.562, 1.863, 8.862], [6.328, 9.238, 7.185], [4.899, 9.003, 0.172], [2.165, 5.972, 3.581]], "Si": [[6.889, 5.544, 10.306], [8.873, 10.676, 5.488], [7.037, 2.791, 9.271], [4.43, 3.92, 5.661], [9.972, 8.113, 4.83], [9.658, 6.17, 0.416], [0.693, 5.587, 9.19], [7.547, 0.419, 3.011], [0.625, 2.493, 1.414], [2.162, 5.81, 5.224], [3.726, 10.124, 10.852], [9.733, 8.957, 10.101], [3.685, 10.743, 5.721], [3.129, 6.956, 2.703], [5.545, 1.262, 0.259], [8.736, 5.923, 3.263], [9.858, 7.201, 7.606], [5.919, 7.269, 3.72], [9.203, 2.999, 2.963], [10.989, 1.541, 5.113], [2.0, 3.062, 9.798], [5.192, 8.231, 6.552]], "Zn": [[4.644, 1.54, 3.44], [10.71, 4.249, 6.486], [6.587, 0.16, 7.142], [7.297, 8.284, 8.504], [4.37, 9.845, 2.684], [9.124, 2.031, 7.493], [7.42, 4.914, 6.91], [4.379, 1.836, 8.05], [2.051, 3.265, 4.077], [1.952, 1.768, 6.994]]}}, "run_times": ["melt and quench on the learned potential PET-MAD-S 1.6 (with VASP's single points, to correct its pressure), 6 runs (96 to 103 atoms): 3,936 to 5,872 s each on 4 vCPUs (AMD EPYC, Intel Xeon).", "r²SCAN+rVV10 relaxation in VASP, 6 runs (96 to 103 atoms): 492 to 4,554 s each on 16 vCPUs (AMD EPYC, Intel Xeon).", "r²SCAN response to a field in VASP, 4 runs (101 to 103 atoms): 2,006 to 3,268 s each on 16 vCPUs (AMD EPYC).", "r²SCAN+rVV10 force constants in VASP, 4 runs (101 to 103 atoms): 1,185 to 1,958 s each on 16 vCPUs (AMD EPYC, Intel Xeon).", "r²SCAN+rVV10 elastic constants in VASP, 6 runs (96 to 103 atoms): 1,819 to 4,807 s each on 16 vCPUs (AMD EPYC, Intel Xeon).", "HSE06 levels in VASP, 4 runs (101 to 103 atoms): 179 to 269 s each on 16 vCPUs (AMD EPYC, Intel Xeon).", "r²SCAN response to a field in VASP (again, by damped steps, as the Born charges had missed their sum rule) (101 atoms): 2,426 s on 16 vCPUs (Intel Xeon).", "r²SCAN+U levels in VASP, 4 runs (101 to 103 atoms): 219 to 252 s each on 4 vCPUs (AMD EPYC, Intel Xeon).", "r²SCAN+U optical spectrum in VASP, 4 runs (101 to 103 atoms): 690 to 769 s each on 16 vCPUs (AMD EPYC)."]}